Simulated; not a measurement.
{"film": "amorphous InGaZnO₄ of low density (5.24 g/cm³)", "defect": "an oxygen vacancy", "method": "Plane-wave PAW DFT in VASP 6.6.1, with the potentials In_d, Ga_d_GW, Zn, O and H, at 450 eV, in a periodic amorphous cell of about 72 metal atoms, made self-consistent at the one k-point (¼, ¼, ¼). Each run begins with a rough one in PBEsol, which in a charged cell gives a BRMIX warning, as it starts from neutral atoms. Every run is a single point at a structure that r²SCAN relaxed in our DFT code, in a cell that a learned potential had quenched. A defect's structure is a minimum from a search about one site. It needn't be the lowest there, nor its charge the stable one. The cell has one defect for about 100 O, and a uniform background cancels any charge. Its O are matched to the perfect film's by the least movement, which also names any vacant site, and a distance from the defect is from the nearest of that site and its H. The O K edge is the absorption of X-rays by one O's 1s electron, in the dipole approximation, as the mean of three polarisations. The cell is made self-consistent, without spin, with a whole 1s electron or half of one taken from that O and from the cell, in the meta-GGA r²SCAN or LAK. With that density held, the empty levels are found at four special k-points. A line's energy is its level, plus the cost in total energy of the whole hole in the same functional, plus one constant for each method, which puts crystalline ZnO's highest peak at 537.6 eV, the median of seven published spectra, which span 1.1 eV. Lines are Gaussians, 1 eV wide at half height, and there are no vibrations or excitations of a second electron. Everything is for 528 to 548 eV. The edge is where the cross-section first reaches 0.25 Mb, the mean energy is weighted by it, and a peak is a maximum that stands out by 3% of the highest. An initial-state shift is the depth of r²SCAN's 1s level with no hole, less the mean in the perfect cell. For that, the levels of the half of the atoms that lie furthest from the defect are aligned with the perfect cell's. The O is the hydroxyl's, or at a vacancy the one within 4 Å whose level the vacancy changes most, up or down. It's compared with the O at the same site of the perfect film. A film's spectrum would be the mean over all its O. The initial-state shifts aren't corrected for the charged defect's periodic images or background. In, Ga and Zn count as bonded to O within 2.65, 2.35 and 2.5 Å, and to H within 2.45, 2.2 and 2.25, and H to O within 1.3.", "film's_making": "The film is modelled by 8 cubic, periodic and stoichiometric cells of 168 atoms, with no surface and no hydrogen of their own. A learned potential cooled each from a melt, at 10 K/ps from 1,900 to 700 K, in a swollen box that it then released, which left it less dense, with wider voids. r²SCAN relaxed the cells to zero pressure, though a cube keeps a shear stress of about 1 GPa, and aged them: it put a vacancy (neutral, and +2) or a proton at each O, or a hydride beside each metal atom, relaxed, undid that and relaxed again, and kept any form that was over 0.04 eV lower with no O–O or metal–metal bond. A wider search can still find lower ones. A sputtered or ALD film isn't made so, and its structure may differ.", "known_errors": "At three sites in r²SCAN with a whole hole, a 3×3×3 mesh in place of the four k-points changed the cross-section by 1% on average, and moved the edge and peaks by at most 0.1 eV, though a faint peak can come or go. No larger cell was tried, and no second code has repeated a spectrum.", "lab_check": "Six measured peaks of crystalline β-Ga₂O₃, In₂O₃ and Mg(OH)₂ were compared with our nearest ones. On the scale that we had fixed beforehand, from the highest peaks of ZnO and MgO, r²SCAN's with a whole hole were 1.0 eV off on average, or 30% of the peaks' spacing, which misses our bar of 15%. That matched different peaks of MgO, so after seeing the spectra we set the scale here on ZnO alone. On it the miss is 0.5 eV (15%) with a whole hole in either functional, which is no fresh test. Half a hole does as well on the oxides, but gives no separate first peak in the hydroxide. The heights weren't checked, and we found no measured spectrum of a film like these or of a defect.", "series": "O K edges: oxygen vacancies in amorphous InGaZnO₄ of low density (5.24 g/cm³)", "cell": {"name": "cell 1, site 128", "atoms_with_no_defect": "In24 Ga24 Zn24 O96", "side_Å": 13.43, "film's_density_g/cm³": 5.24}, "charge": "+2", "metals_about_the_vacant_site_in_the_perfect_film": "GaZn2", "atoms_within_4_Å_of_the_defect_or_described_below,_by_their_numbers_in_this_cell,_xyz_in_Å": "the vacant site: 0.00 0.00 0.00; O 152: -1.20 1.11 -0.80; Zn 70: 0.67 -1.58 0.89; Zn 55: -0.02 0.25 -2.01; O 83: 0.35 -1.62 -1.38; Ga 46: -0.48 2.06 0.56; O 98: 1.30 2.04 0.90; O 131: 0.08 -0.80 2.63; O 126: -1.39 1.92 2.14; Zn 50: -1.08 -2.96 -1.08; O 129: 1.97 0.26 -2.69; O 86: 2.51 -2.06 1.08; O 92: -0.12 -3.37 0.72; Ga 27: 1.79 -1.67 -2.54; O 138: -1.18 0.72 -3.50; O 104: -2.64 -2.32 1.36; O 78: 3.71 0.55 0.61; Ga 42: 2.73 1.79 2.01; O 81: -0.40 3.80 -0.45; In 12: -1.42 0.38 3.62; In 15: 3.70 0.23 -1.43; In 16: -2.49 1.92 -2.44", "about_this_form": ["A wider search in r²SCAN has since found a lower form at this site and charge."], "O": "atom 83", "is": "the most changed O within 4 Å", "neighbours_(and_how_many_O_each_metal_has)": "Ga at 1.85 Å (4 O), Zn at 1.98 Å (4 O), Zn at 2.00 Å (4 O), Zn at 2.29 Å (4 O)", "from_the_defect_Å": 2.15, "in_the_perfect_film": "Ga at 1.79 Å (4 O), Zn at 1.91 Å (4 O), Zn at 1.96 Å (4 O)", "moved_from_there_Å": 0.94, "initial-state_shift_in_r²SCAN_eV": 0.81, "of_which_the_change_from_the_perfect_film_eV": 1.17, "absorption_in_the_perfect_film": {"cross-section_in_Mb_at_every_0.5_eV_from_528_eV": {"r²SCAN, whole hole": "0.00 0.00 0.00 0.00 0.00 0.01 0.04 0.12 0.23 0.34 0.47 0.72 0.97 1.05 0.96 0.92 1.04 1.10 0.99 0.79 0.61 0.57 0.57 0.55 0.56 0.53 0.46 0.39 0.34 0.32 0.32 0.35 0.34 0.31 0.31 0.32 0.31 0.31 0.34 0.37 0.41", "r²SCAN, half a hole": "0.00 0.00 0.00 0.00 0.01 0.02 0.05 0.11 0.19 0.27 0.38 0.53 0.75 0.90 0.85 0.90 1.13 1.27 1.30 1.09 0.91 0.83 0.76 0.79 0.79 0.72 0.61 0.51 0.45 0.42 0.42 0.43 0.39 0.37 0.37 0.35 0.35 0.36 0.38 0.42 0.46", "LAK, whole hole": "0.00 0.00 0.00 0.00 0.00 0.02 0.06 0.14 0.26 0.39 0.59 0.81 0.94 0.95 0.92 0.95 1.05 1.02 0.89 0.69 0.57 0.56 0.54 0.53 0.53 0.50 0.44 0.38 0.32 0.30 0.31 0.33 0.31 0.30 0.31 0.31 0.30 0.32 0.35 0.38 0.42"}, "peaks_in_eV_(and_Mb)": {"r²SCAN, whole hole": "534.4 (1.05), 536.4 (1.11), 543.7 (0.35)", "r²SCAN, half a hole": "534.6 (0.90), 536.8 (1.31)", "LAK, whole hole": "534.3 (0.96), 536.1 (1.06)"}, "edge_eV": {"r²SCAN, whole hole": 532.1, "r²SCAN, half a hole": 532.36, "LAK, whole hole": 531.97}, "mean_energy_eV": {"r²SCAN, whole hole": 538.43, "r²SCAN, half a hole": 538.88, "LAK, whole hole": 538.35}}, "absorption_with_the_defect": {"cross-section_in_Mb_at_every_0.5_eV_from_528_eV": {"r²SCAN, whole hole": "0.00 0.00 0.00 0.00 0.00 0.00 0.01 0.06 0.14 0.35 0.75 1.16 1.23 1.10 1.09 1.00 0.85 0.83 0.78 0.70 0.63 0.52 0.43 0.45 0.44 0.42 0.42 0.45 0.49 0.47 0.47 0.46 0.41 0.35 0.32 0.35 0.40 0.40 0.40 0.41 0.39", "r²SCAN, half a hole": "0.00 0.00 0.00 0.00 0.00 0.00 0.02 0.06 0.14 0.28 0.51 0.93 1.29 1.24 1.08 1.01 1.04 1.12 1.07 1.01 0.85 0.63 0.60 0.60 0.57 0.54 0.54 0.55 0.58 0.61 0.62 0.56 0.47 0.39 0.40 0.45 0.45 0.45 0.46 0.44 0.42", "LAK, whole hole": "0.00 0.00 0.00 0.00 0.00 0.00 0.03 0.08 0.20 0.53 0.98 1.21 1.09 0.98 0.97 0.89 0.82 0.77 0.69 0.64 0.61 0.50 0.44 0.44 0.43 0.41 0.42 0.44 0.46 0.47 0.47 0.44 0.38 0.33 0.33 0.37 0.39 0.39 0.40 0.39 0.37"}, "peaks_in_eV_(and_Mb)": {"r²SCAN, whole hole": "533.8 (1.25), 542.1 (0.49)", "r²SCAN, half a hole": "534.1 (1.31), 536.5 (1.12), 542.8 (0.63), 547.0 (0.46)", "LAK, whole hole": "533.5 (1.21), 542.9 (0.47)"}, "edge_eV": {"r²SCAN, whole hole": 532.32, "r²SCAN, half a hole": 532.41, "LAK, whole hole": 532.11}, "mean_energy_eV": {"r²SCAN, whole hole": 538.53, "r²SCAN, half a hole": 538.85, "LAK, whole hole": 538.44}}, "change_from_the_perfect_film_eV": {"edge": {"r²SCAN, whole hole": 0.22, "r²SCAN, half a hole": 0.04, "LAK, whole hole": 0.13}, "mean energy": {"r²SCAN, whole hole": 0.1, "r²SCAN, half a hole": -0.03, "LAK, whole hole": 0.09}}, "run_times": ["r²SCAN ground state, with core levels and field gradients, in VASP, 2 runs (167 to 168 atoms): 1,159 to 1,201 s each on 16 vCPUs (AMD EPYC, Intel Xeon).", "r²SCAN single point with a core hole, and its absorption at that density, in VASP, 2 runs (167 to 168 atoms): 2,130 to 2,522 s each on 16 vCPUs (AMD EPYC).", "r²SCAN single point with half a core hole, and its absorption at that density, in VASP, 2 runs (167 to 168 atoms): 1,604 to 1,935 s each on 16 vCPUs (Intel Xeon).", "LAK single point with a core hole, and its absorption at that density, in VASP, 2 runs (167 to 168 atoms): 2,364 to 3,490 s each on 16 vCPUs (AMD EPYC).", "LAK ground state, with core levels and field gradients, in VASP, 2 runs (167 to 168 atoms): 921 to 1,158 s each on 16 vCPUs (AMD EPYC)."]}